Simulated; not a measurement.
{"formula": "CsK2OsBr8", "space_group": "P2/m", "property": "Mössbauer parameters", "of": {"nucleus": "189Os"}, "method": {"name": "r²SCAN+rVV10", "program": "dft", "known_error": "These runs use the DFT code's usual PAW data, as the ground state did."}, "notes": ["The parameters are for atoms at rest. Velocities are for the γ ray of 36.2 keV. The coupling is eQVzz, for the ground level's tabulated quadrupole moment Q of +860 mb (Stone, IAEA, INDC(NDS)-0833, 2021).", "The hyperfine field rests on the calculated magnetic order, leaves out its orbital and dipolar parts, which can be as large, and isn't given as a value. It has hardly been tested at this nucleus, and may be several times off.", "The isomer shift is against a source of ¹⁸⁹Ir, from the density at the nucleus by a straight line that is fitted to the measured shifts of 5 sites. So few sites, none of them in an alloy, make the known error itself unsure, and three of them are complex ions, which we calculated in salts of our own choice. We haven't compared this nucleus's calculated couplings with measured ones.", "Spin–orbit coupling is left out, which can move the gradients at and beside Os. In our tests it moved some heavy elements' by next to nothing, and Bi's in Bi₂Se₃ by over half.", "The gradients are those of the magnetic state, whose order, uneven filling of the orbitals or slight distortion can give a site a gradient or an asymmetry that the structure's symmetry forbids.", "The gradient at Os depends on how its open d shell is filled, which spin–orbit coupling, left out here, can change. In our tests on four salts of Fe with nearly degenerate d orbitals, the splittings were mostly 1.6 to 3 times too large.", "The remaining notes are on the crystal's structure and ground state.", "Without a U, r²SCAN+rVV10 can turn an insulating oxide or halide with moments into a metal.", "The magnetic orders were compared without spin–orbit coupling, which is strong on Os, and can change which is lowest.", "r²SCAN+rVV10 can give a metal moments that are too large, or that the real one lacks, and can choose the wrong order."], "values": {"sites": {"Os": {"isomer_shift_mm_per_s": 1.1, "quadrupole_coupling_mm_per_s": 25.33, "Vzz_1e21_V_per_m2": 35.6, "asymmetry": 0.08, "Vzz_axis": "at 45° to its shortest bond (to Br)", "contact_hyperfine_field_T": null}}}, "structure": {"cell": {"a": 5.997, "b": 7.016, "c": 9.397, "beta": 107.36}, "sites": [["Cs", "1a", 0, 0, 0], ["K", "2n", 0.3367, 0.5, 0.6852], ["Os", "1c", 0, 0, 0.5], ["Br", "2m", 0.3513, 0, 0.727], ["Br", "2n", 0.2485, 0.5, 0.0051], ["Br", "4o", 0.1711, 0.2489, 0.3757]], "relaxed_in": "r²SCAN+rVV10", "starting_structure": "a calculated one from the Alexandria database"}, "ground_state": {"method": "r²SCAN+rVV10", "program": "dft", "energy_above_hull_meV_per_atom": 44, "magnetic_order": "ferrimagnetic", "kind_of_order_is_decided_in_this_method": false}, "notes_on_the_results": {"notes": ["At Os the calculation gives a contact hyperfine field of size 39.7 T.", "By Löwdin's projections in the DFT code, Os's d orbitals hold 6.52 electrons, and dxy + dx²−y² − (dxz + dyz)/2 − dz² is +0.60, with z along the axis of Vzz. These counts move charge from anions to cations, so they compare only between sites with like neighbours, and to about 0.03 electron. A positive imbalance makes Vzz more positive, but uneven p orbitals, which aren't counted, often outweigh it."]}, "run_times": {"this_property": ["r²SCAN+rVV10 single point with electric field gradients (24 atoms, 270 k-points, spin-polarised): 94 s on 16 vCPUs (Intel Xeon).", "r²SCAN+rVV10 single point with electric field gradients on a coarser k-mesh as a check (24 atoms, 144 k-points, spin-polarised): 2.5 min on 16 vCPUs (Intel Xeon).", "r²SCAN+rVV10 single point (24 atoms, 120 k-points, spin-polarised): 3.4 min on 16 vCPUs (Intel Xeon).", "Together these used 2.0 vCPU-hours."]}}